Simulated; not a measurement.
{"formula": "K2LiMnCl5", "space_group": "Cmc2_1", "property": "effective masses", "method": {"name": "r²SCAN+U+rVV10 without spin–orbit coupling or phonons, as the bare bands' conductivity masses, averaged over each edge's carriers at 300 K", "program": "The DFT code and BoltzTraP2 26.3.1"}, "notes": ["A carrier's mass is the harmonic mean over directions.", "The distance to the next band is the least at one k-point, among the states within 0.1 eV of the edge.", "The masses are averaged over magnetic domains.", "The moments are held in their order, which a real crystal may have lost at 300 K. Another order, even of nearly the same energy, can halve or double a heavy mass.", "Values are capped at 50 mₑ. A heavier mass is only rough, and the interpolation's noise can make it far too light.", "These masses can depend strongly on the U, and with the same U two codes differed by a quarter in one of our tests. Real carriers in such a crystal may hop as small polarons, which are left out.", "The remaining notes are on the crystal's structure and ground state.", "In our tests on five chlorides and bromides, the gap in r²SCAN with a U was up to 1.5 eV too narrow.", "r²SCAN+U+rVV10 can choose the wrong magnetic order, or give one to a crystal that really has none."], "caution": "Some of these results are doubtful; see the notes after them.", "structure": {"cell": {"a": 4.057, "b": 18.106, "c": 12.006}, "sites": [["K", "4a", 0, 0.1242, 0], ["K", "4a", 0, 0.1178, 0.3747], ["Li", "4a", 0, 0.2318, 0.669], ["Mn", "4a", 0, 0.4138, 0.2148], ["Cl", "4a", 0, 0.036, 0.634], ["Cl", "4a", 0, 0.3003, 0.326], ["Cl", "4a", 0, 0.3115, 0.0546], ["Cl", "4a", 0, 0.3553, 0.6846], ["Cl", "4a", 0, 0.4857, 0.3856]], "relaxed_in": "r²SCAN+U+rVV10 (U = 1.7 eV on Mn)", "starting_structure": "a calculated one from the Alexandria database"}, "values": {"electron_mass_mₑ": 40, "electron_masses_by_direction_mₑ": {"along a": 17, "along c": "over 50", "along b": "over 50"}, "electron_density_of_states_mass_mₑ": 16, "effective_density_of_conduction_states_at_300_K_per_cm3": 1.5e+21, "distance_to_the_next_conduction_band_of_its_spin_eV": 0.0, "hole_mass_mₑ": 9.3, "hole_masses_by_direction_mₑ": {"along c": 4.4, "along b": 20, "along a": 20}, "hole_density_of_states_mass_mₑ": 6.8, "effective_density_of_valence_states_at_300_K_per_cm3": 4.4e+20, "distance_to_the_next_valence_band_of_its_spin_eV": 0.0}, "ground_state": {"method": "r²SCAN+U+rVV10", "program": "dft", "energy_above_hull_meV_per_atom": 45, "magnetic_order": "antiferromagnetic"}, "notes_on_the_results": {"notes": ["Electrons: 17.1 mₑ along a, 69 along c and 370 along b, with a harmonic mean of 39.6. Their density-of-states mass, with all bands and valleys, is 15.6 mₑ. At the edge's own wavevector, the next band of its spin lies 0.04 eV higher. Among the states within 0.1 eV of the edge, that vertical distance falls to zero.", "HSE06 puts a band edge in another valley, so the masses may differ from these.", "The magnetic cell is twice as large as the crystal's primitive cell. That folds the bands, so the next band can be the same one, brought from another wavevector.", "A check of the slopes at some points suggests that the interpolation makes the holes about 14% too heavy."], "on_the_method": {"known_error": "We have no test on magnets or on bands as narrow as its electrons' and holes', whose masses depend strongly on the functional and the U, and whose real carriers often hop as small polarons."}}, "run_times": {"this_property": ["r²SCAN+U+rVV10 single point with band energies, 7 runs (36 atoms, 40 k-points, spin-polarised): from 1.7 min (bands at 24 k-points) to 9.2 min (bands at 160 k-points) on 16 vCPUs (Intel Xeon), summing to 46 min.", "BoltzTraP2, band interpolation and Boltzmann transport (36 atoms, 22 bands, 229 irreducible k-points): 4 s on 4 vCPUs (Intel Xeon).", "Together these used 12 vCPU-hours."]}}